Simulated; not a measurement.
{"material": "amorphous SiO₂/largely crystalline HfO₂ with an oxide layer of 75% Al and 25% Po", "family": "dipole layers between amorphous silica and largely crystalline hafnia", "design": {"dopant": "Po", "codopant": "Al", "share": 75}, "added_cations_1e14_per_cm2": {"Al": 5.44, "Po": 1.81}, "method": "Learned potentials made this structure. NEP89 quenched the two films, and PET-MAD relaxed them, and then, with every mass set to 25 u, melted the middle of the stack at 5000 K, held it at 3200 K for 4.5 ps, cooled it to 1400 K in 9 ps and then to 100 K, and relaxed it. r²SCAN at 500 eV (PAW, Γ point, dipole correction) then relaxed it for up to 12 steps, towards 0.12 eV/Å. Atoms tagged 0 stayed where the potentials put them, and those tagged 2 moved as one body. The undoped stacks' and crystalline oxides' values were calculated beforehand in the DFT code, with the same PAW files. A threshold shift is the vacuum step of a blank, which is the same stack with a layer of HfO₂, less this stack's.", "check_against_measurements": "This method missed its check: for six elements, differences between mean shifts were 0.32 V off, where 0.25 was allowed and predicting no change gives 0.44. That supports a large change's direction, and not its size. The other quantities are unchecked. Measured with Al alone, in other stacks: +40 mV for each 10¹⁴/cm² (Suarez-Segovia et al., IEEE Electron Device Letters), and +0.12 V for 0.56 nm of its oxide (Zheng et al., IEEE Transactions on Electron Devices, 2022). No measured shift was compared for Po.", "limits": "There is no silicon channel, gate metal or fixed charge, and the layer was put at the interface by hand. The potentials have no explicit long-range electrostatics. PET-MAD's energies favour large dipoles more than r²SCAN's do, so it probably exaggerates differences between layers. The slab's free faces can set its gap. The melt's height is fixed by an assumed volume for each oxide, which the added thickness mostly repeats.", "note": "This is one small glass. Its step scatters from glass to glass by 0.6 to 1.2 V, depending on the layer, so only the mean of many is a prediction. A state's shares are as the DFT code divides it among the atoms, and another division would give other shares.", "zero_of_the_shifts": "The blank only adds HfO₂ to HfO₂, which should shift nothing, yet its vacuum step lies 0.26 ± 0.05 V from that of the stack with no layer, for an unknown cause. So the zero of these shifts is unsure by about that much, and those from the blank were mostly more negative than the measured ones.", "threshold_shift_of_all_cells_V": {"mean": -0.368, "standard_error": 0.079, "cells": 126, "mean_from_the_stack_with_no_layer": -0.106}, "r2SCAN": {"vacuum_step_hafnia_less_silica_eV": -2.166, "slab_gap_eV": 3.366, "highest_filled_state_shares": {"O": 0.94, "Si": 0.0, "Hf": 0.0, "Po": 0.0, "Al": 0.05}, "lowest_empty_state_shares": {"O": 0.47, "Si": 0.01, "Hf": 0.09, "Po": 0.41, "Al": 0.01}, "threshold_shift_V": 1.021, "largest_force_left_eV_per_angstrom": 0.092, "dopants": {"Al": {"effective_coordination_number": 3.86, "oxygen_bond_angstrom": 1.771, "share_of_its_oxygens_on_Si": 0.39, "share_of_its_oxygens_on_Hf": 0.44}, "Po": {"effective_coordination_number": 3.0, "oxygen_bond_angstrom": 2.0, "share_of_its_oxygens_on_Si": 0.33, "share_of_its_oxygens_on_Hf": 0.5}}, "Si_O_Si_bridges": 43, "oxygens_on_one_Si": 10, "O_O_bonds": 0}, "structure_from_the_learned_potentials": {"cell_angstrom": [10.5, 10.5, 29.0], "elements": "O O O O O O O O O Si O O Si Si O Si Si Si O O O O O O O Si O O O O O Si O O O O O O O O O O Si Si Si O Si O O O Si O O O Si Si O O Si Si Si O Si O Si Si O O Si O Si Si O Hf O O Hf Hf Hf O O Hf Hf O O O O Hf O O O O Hf Hf Hf Hf Hf O O O O Hf Hf O O O Hf O Hf O O O Hf Hf O O Hf O O Hf O Hf O O O Hf Hf O O O O O O Hf O O O O O O O O O O Po Al O O O Al O O O O Po Al Al O Al O O O Al O O", "tags": "011011101101010001010010001001110010000111001101111111010001000001001111211122121221111211221111112221122222122211212222221212211111221222121111111111111111111111111", "positions_angstrom": [[2.528, 2.356, 7.884], [2.866, 8.151, 11.08], [8.905, 10.358, 10.898], [9.384, 2.866, 5.611], [1.562, 5.897, 17.774], [9.533, 10.299, 13.496], [0.302, 4.716, 14.309], [5.701, 1.542, 8.269], [3.896, 2.172, 10.144], [1.655, 7.813, 10.057], [9.777, 0.232, 5.88], [0.841, 6.574, 10.696], [1.121, 2.605, 8.658], [8.322, 10.384, 12.416], [4.651, 5.591, 5.341], [5.046, 5.304, 8.495], [5.757, 1.38, 6.656], [9.625, 9.284, 9.898], [10.267, 6.33, 7.696], [7.513, 1.217, 12.882], [6.161, 8.542, 7.998], [0.676, 4.146, 8.501], [4.865, 9.854, 11.973], [8.3, 8.687, 6.329], [2.06, 7.514, 8.482], [2.782, 2.344, 6.265], [2.589, 0.264, 11.249], [6.246, 7.569, 5.556], [6.214, 5.723, 7.464], [9.052, 7.828, 10.375], [0.725, 9.149, 10.083], [9.732, 6.454, 10.942], [2.756, 3.814, 5.577], [6.211, 10.37, 6.182], [7.186, 3.806, 12.974], [10.495, 1.789, 7.816], [9.468, 9.701, 8.335], [2.093, 6.323, 6.172], [4.251, 1.66, 6.043], [4.295, 9.411, 9.478], [1.208, 2.115, 10.154], [6.238, 8.086, 10.672], [6.706, 8.83, 6.502], [8.045, 3.649, 6.197], [3.615, 9.594, 10.953], [2.443, 2.729, 12.302], [3.29, 5.213, 6.16], [0.242, 7.354, 14.531], [7.338, 9.138, 12.745], [4.699, 6.677, 9.272], [1.058, 3.436, 14.943], [5.531, 4.046, 9.337], [6.39, 2.205, 10.853], [9.448, 6.163, 12.505], [1.117, 7.121, 7.21], [6.488, 2.442, 12.471], [1.428, 1.684, 5.616], [7.371, 4.934, 5.369], [9.78, 4.975, 8.463], [2.564, 1.859, 11.003], [6.162, 5.963, 5.858], [6.855, 2.518, 6.221], [9.676, 9.382, 6.764], [8.59, 4.231, 7.637], [10.389, 1.69, 6.184], [5.347, 8.163, 9.318], [3.717, 4.89, 7.69], [0.492, 8.458, 6.519], [5.932, 8.598, 12.173], [9.216, 5.268, 9.955], [5.383, 2.452, 9.608], [9.901, 6.077, 14.084], [3.627, 9.094, 23.659], [3.39, 3.071, 16.952], [1.058, 3.47, 16.566], [7.184, 2.626, 19.447], [1.878, 2.694, 23.229], [1.879, 7.943, 23.226], [0.222, 4.176, 18.26], [7.13, 6.653, 23.595], [5.143, 2.712, 18.007], [3.627, 5.279, 22.128], [5.378, 7.942, 23.227], [2.696, 3.28, 14.811], [1.835, 8.511, 16.745], [3.628, 0.554, 19.907], [0.095, 2.816, 19.779], [0.132, 0.029, 22.128], [0.093, 0.219, 19.914], [7.16, 3.55, 15.892], [0.126, 3.844, 23.652], [5.377, 9.409, 21.839], [1.77, 1.535, 19.602], [5.537, 1.322, 19.44], [5.46, 6.418, 19.286], [0.314, 9.52, 17.986], [7.29, 3.895, 17.792], [7.08, 5.311, 19.994], [0.129, 6.655, 23.595], [3.629, 1.404, 23.601], [1.879, 4.158, 21.837], [7.373, 9.317, 18.203], [3.443, 9.581, 17.693], [8.88, 9.413, 21.835], [1.88, 1.431, 21.647], [8.881, 6.684, 21.641], [8.878, 2.692, 23.222], [0.129, 9.096, 23.653], [8.93, 1.573, 19.432], [7.125, 3.842, 23.648], [5.375, 1.43, 21.641], [7.129, 1.403, 23.592], [8.721, 6.573, 19.525], [2.038, 6.742, 19.525], [5.378, 6.681, 21.643], [2.37, 3.186, 18.684], [5.376, 2.692, 23.222], [8.878, 4.161, 21.834], [8.884, 1.433, 21.639], [0.128, 5.278, 22.127], [1.881, 6.68, 21.643], [7.128, 0.026, 22.126], [1.814, 8.645, 19.204], [3.628, 3.845, 23.654], [3.618, 0.977, 16.283], [7.127, 5.278, 22.127], [3.628, 0.027, 22.132], [0.17, 5.707, 19.956], [3.895, 4.905, 16.792], [8.983, 5.285, 18.015], [3.691, 5.636, 20.03], [5.479, 10.192, 18.186], [1.881, 9.407, 21.835], [8.88, 7.945, 23.223], [7.246, 0.175, 19.988], [3.628, 6.653, 23.599], [0.128, 1.403, 23.598], [5.376, 4.159, 21.832], [3.901, 7.413, 18.16], [7.129, 9.094, 23.652], [1.813, 0.441, 17.941], [8.872, 0.185, 17.886], [9.114, 2.842, 17.769], [6.891, 7.831, 19.482], [9.353, 0.873, 15.228], [3.027, 6.415, 16.804], [5.053, 2.299, 13.234], [0.034, 9.992, 15.983], [2.387, 9.533, 14.089], [7.116, 4.597, 14.496], [5.151, 7.721, 13.225], [5.959, 5.909, 14.912], [0.296, 2.082, 14.46], [4.102, 5.034, 13.06], [4.132, 10.384, 14.591], [7.054, 6.702, 16.044], [4.44, 6.362, 14.048], [8.451, 5.878, 14.929], [3.666, 3.428, 13.286], [7.328, 8.328, 16.516], [4.409, 9.003, 16.025], [9.347, 8.225, 18.639], [1.713, 8.173, 14.99], [3.01, 6.86, 15.078], [6.46, 5.853, 17.557]]}, "structure_after_r2SCAN": {"cell_angstrom": [10.5, 10.5, 29.0], "elements": "O O O O O O O O O Si O O Si Si O Si Si Si O O O O O O O Si O O O O O Si O O O O O O O O O O Si Si Si O Si O O O Si O O O Si Si O O Si Si Si O Si O Si Si O O Si O Si Si O Hf O O Hf Hf Hf O O Hf Hf O O O O Hf O O O O Hf Hf Hf Hf Hf O O O O Hf Hf O O O Hf O Hf O O O Hf Hf O O Hf O O Hf O Hf O O O Hf Hf O O O O O O Hf O O O O O O O O O O Po Al O O O Al O O O O Po Al Al O Al O O O Al O O", "tags": "011011101101010001010010001001110010000111001101111111010001000001001111211122121221111211221111112221122222122211212222221212211111221222121111111111111111111111111", "positions_angstrom": [[2.528, 2.356, 7.884], [2.912, 8.15, 11.115], [9.03, 10.364, 10.866], [9.384, 2.866, 5.611], [2.086, 5.689, 17.721], [9.753, 10.182, 13.441], [0.678, 4.533, 14.234], [5.701, 1.542, 8.269], [3.988, 2.139, 10.156], [1.727, 7.811, 10.055], [9.777, 0.232, 5.88], [0.946, 6.543, 10.666], [1.121, 2.605, 8.658], [8.515, 10.362, 12.396], [4.651, 5.591, 5.341], [5.046, 5.304, 8.495], [5.757, 1.38, 6.656], [9.707, 9.264, 9.882], [10.267, 6.33, 7.696], [7.769, 1.216, 12.849], [6.161, 8.542, 7.998], [0.676, 4.146, 8.501], [4.979, 9.789, 11.967], [8.3, 8.687, 6.329], [2.06, 7.514, 8.482], [2.782, 2.344, 6.265], [2.684, 0.278, 11.312], [6.246, 7.569, 5.556], [6.214, 5.723, 7.464], [9.168, 7.813, 10.436], [0.807, 9.152, 10.058], [9.855, 6.418, 10.951], [2.756, 3.814, 5.577], [6.211, 10.37, 6.182], [7.436, 3.765, 12.882], [10.495, 1.789, 7.816], [9.468, 9.701, 8.335], [2.093, 6.323, 6.172], [4.251, 1.66, 6.043], [4.333, 9.396, 9.512], [1.272, 2.112, 10.159], [6.353, 8.064, 10.612], [6.706, 8.83, 6.502], [8.045, 3.649, 6.197], [3.678, 9.584, 10.994], [2.604, 2.79, 12.272], [3.29, 5.213, 6.16], [0.683, 7.167, 14.494], [7.476, 9.157, 12.704], [4.708, 6.672, 9.293], [1.468, 3.26, 14.859], [5.552, 4.05, 9.34], [6.541, 2.188, 10.784], [9.7, 6.068, 12.526], [1.117, 7.121, 7.21], [6.728, 2.402, 12.394], [1.428, 1.684, 5.616], [7.371, 4.934, 5.369], [9.78, 4.975, 8.463], [2.64, 1.865, 10.996], [6.162, 5.963, 5.858], [6.855, 2.518, 6.221], [9.676, 9.382, 6.764], [8.59, 4.231, 7.637], [10.389, 1.69, 6.184], [5.375, 8.147, 9.315], [3.717, 4.89, 7.69], [0.492, 8.458, 6.519], [6.099, 8.572, 12.112], [9.263, 5.262, 9.974], [5.456, 2.454, 9.602], [10.296, 5.919, 14.051], [4.18, 8.874, 23.589], [3.885, 2.881, 16.854], [1.499, 3.29, 16.485], [7.711, 2.406, 19.366], [2.432, 2.473, 23.158], [2.432, 7.722, 23.156], [0.748, 3.965, 18.206], [7.683, 6.433, 23.525], [5.643, 2.508, 17.944], [4.181, 5.058, 22.058], [5.932, 7.721, 23.157], [3.108, 3.126, 14.751], [2.326, 8.318, 16.7], [4.157, 0.325, 19.823], [0.622, 2.594, 19.718], [0.685, -0.192, 22.058], [0.631, 0.001, 19.852], [7.632, 3.379, 15.807], [0.679, 3.624, 23.582], [5.93, 9.188, 21.769], [2.295, 1.317, 19.53], [6.063, 1.119, 19.359], [5.997, 6.196, 19.222], [0.832, 9.309, 17.896], [7.824, 3.686, 17.716], [7.62, 5.089, 19.914], [0.682, 6.434, 23.525], [4.183, 1.184, 23.531], [2.432, 3.937, 21.767], [7.906, 9.107, 18.164], [3.961, 9.374, 17.672], [9.434, 9.192, 21.765], [2.434, 1.211, 21.577], [9.435, 6.463, 21.571], [9.432, 2.471, 23.151], [0.682, 8.875, 23.583], [9.459, 1.36, 19.371], [7.679, 3.622, 23.578], [5.928, 1.209, 21.571], [7.683, 1.182, 23.522], [9.262, 6.36, 19.457], [2.585, 6.53, 19.464], [5.932, 6.46, 21.573], [2.869, 2.967, 18.589], [5.93, 2.472, 23.152], [9.431, 3.94, 21.764], [9.437, 1.212, 21.569], [0.681, 5.057, 22.056], [2.434, 6.459, 21.573], [7.682, -0.194, 22.056], [2.346, 8.431, 19.148], [4.182, 3.625, 23.584], [4.131, 0.817, 16.218], [7.681, 5.057, 22.056], [4.182, -0.193, 22.062], [0.714, 5.492, 19.892], [4.408, 4.71, 16.707], [9.509, 5.073, 17.957], [4.236, 5.403, 19.965], [6.012, 9.989, 18.129], [2.434, 9.186, 21.765], [9.433, 7.724, 23.153], [7.786, -0.035, 19.926], [4.181, 6.432, 23.528], [0.682, 1.183, 23.528], [5.929, 3.938, 21.762], [4.417, 7.202, 18.112], [7.682, 8.873, 23.582], [2.319, 0.229, 17.868], [9.401, -0.025, 17.826], [9.631, 2.626, 17.703], [7.429, 7.606, 19.419], [9.816, 0.681, 15.191], [3.531, 6.21, 16.743], [5.309, 2.193, 13.168], [0.516, 9.807, 15.885], [2.841, 9.383, 14.087], [7.516, 4.463, 14.438], [5.413, 7.673, 13.209], [6.39, 5.806, 14.844], [0.712, 1.887, 14.403], [4.486, 4.927, 12.985], [4.593, 10.172, 14.569], [7.516, 6.548, 15.985], [4.859, 6.225, 13.988], [8.878, 5.71, 14.937], [3.963, 3.344, 13.187], [7.816, 8.164, 16.463], [4.908, 8.81, 15.991], [9.872, 8.01, 18.568], [2.156, 7.993, 14.949], [3.449, 6.68, 15.038], [6.981, 5.649, 17.486]]}, "run_times": ["melt and quench of 2 cells with the learned potential PET-MAD, 64 runs (165 atoms): 3,810 to 7,407 s each on 4 vCPUs (AMD EPYC).", "r²SCAN relaxation, 127 runs (165 atoms): 298 to 1,766 s each on 16 vCPUs (AMD EPYC, Intel Xeon).", "HSE06 single point, 4 runs (165 atoms): 636 to 881 s each on 16 vCPUs (AMD EPYC, Intel Xeon)."]}